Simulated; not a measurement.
{"formula": "Hf2Fe5B4", "space_group": "Fmmm", "property": "magnetocrystalline anisotropy and orbital moments", "method": {"name": "r²SCAN with spin–orbit coupling, in the projected form, by second variation, summed by tetrahedra, without the spins' canting", "program": "dft", "known_error": "On 20 ferromagnetic metals in our tests, given their measured structures and orders, it had the measured easy direction for 16 and the anisotropy constant within a factor of two for 10, but another order can reverse its sign. r²SCAN has no unique form for spins that can tilt. On 60 random magnets with small cells, in the DFT code but with smearing, older PAW data and coarser k-meshes, the spin–orbit part in its multicollinear form, which we trust less, differed from the projected form's by a median of 21%, and had the other sign for 6."}, "notes": ["These values belong to the calculated collinear order, which may well not be the real one, and another order would have others.", "The anisotropy field is 2K/M, the magnetic hardness is √(K/μ₀M²), and the bound on the energy product is for a coercivity as large as that field.", "With so heavy an element, second variation can be a third off a self-consistent result.", "The anisotropy is for 0 K, and includes the dipolar energy. We haven't tested the orbital moments against measurements.", "The remaining notes are on the crystal's structure and ground state.", "r²SCAN puts the magnetic metals Cr, Fe and Co too low in energy beside many of their compounds, so one that has been made can seem unstable, most of all where that element is among its competing phases.", "r²SCAN can give a metal moments that are too large, or that the real one lacks, and can choose the wrong order."], "values": {"anisotropy_constant_MJ_per_m3": 1.29, "anisotropy_energy_meV_per_magnetic_atom": 0.19, "easy_axis": "c", "hard_axis": "a", "direction_is_clear_of_the_k_point_error": true, "anisotropy_field_T": 12, "magnetic_hardness_parameter": 4.59, "bound_on_the_energy_product_kJ_per_m3": 15, "spin_magnetisation_T": 0.28, "orbital_moments_μB": {"spins along c": {"Hf": -0.008, "Fe1": 0.038, "Fe2": 0.068, "Fe3": 0.034}, "spins along b": {"Hf": -0.031, "Fe1": 0.036, "Fe2": 0.053, "Fe3": 0.013}}}, "structure": {"cell": {"a": 4.834, "b": 8.711, "c": 11.151}, "sites": [["Hf", "8i", 0, 0, 0.3577], ["Fe", "4a", 0, 0, 0], ["Fe", "8e", 0.25, 0.25, 0], ["Fe", "8f", 0.25, 0.25, 0.25], ["B", "16m", 0, 0.1265, 0.1457]], "relaxed_in": "r²SCAN", "starting_structure": "a calculated one from the Alexandria database"}, "ground_state": {"method": "r²SCAN", "program": "dft", "energy_above_hull_meV_per_atom": 254, "magnetic_order": "ferrimagnetic"}, "notes_on_the_results": {"notes": ["In the calculated order, spins are parallel out to 2.49 Å, and opposed in all of the Fe2–Fe3 pairs at 2.79 Å and in all at 3.69 Å. An element's sites are numbered as they come in the structure. The real crystal's pattern can be another.", "Spin–orbit coupling is added to the collinear state by second variation. In r²SCAN the spin moments within atomic spheres are Hf −0.16, Fe1 1.04, Fe2 2.42, Fe3 −1.07 μB.", "The easiest direction is c. Spins along b cost 0.189 meV per magnetic atom more, and along a, the hardest, 0.395. The barrier between the first two is K = 1.29 MJ/m³, to within about 0.03 from the k-points and how they are summed.", "In meV per magnetic atom, the energy along b less that along c is made of +0.233 from spin–orbit coupling in second variation with smearing, −0.007 from removing the smearing and −0.037 from the dipolar fields between the atoms (without a sample's shape). Half the change in each element's spin–orbit energy is Hf +0.057, Fe +0.177, B +0.000. That splits what two elements cause together equally between them, and would add up to the first part if second order were exact.", "Orbital moments are means over a site's atoms, projected on orthogonalised (Löwdin) atomic orbitals, in second variation, and positive where parallel to the atom's spin.", "The dipolar part is summed over the spin density of the run without spin–orbit coupling. It leaves out each atom's field on itself, taking an atom to be all the points that lie nearest to it. With touching spheres as the atoms, it would be −0.034 meV per magnetic atom, in place of −0.037.", "In its projected form, r²SCAN sees the spin density only along the direction that is being tested, so a tilt of the spins away from that direction has no exchange field. Symmetry lets the spins cant when they lie along some of these directions. The projected form leaves out the energy of that canting, which can exceed the whole anisotropy, and reverse its sign.", "The finest k-mesh has 4,096 points. The directions' energies are summed on it by tetrahedra, which have no smearing but converge more slowly with the k-mesh. The density, the spin and orbital moments and the elements' shares have a Gaussian smearing of 0.1 eV. The PAW data and the cutoff, of 561 eV, are the defaults of the DFT code."]}, "run_times": {"this_property": ["r²SCAN single point (11 atoms, 8×8×8 k-mesh, spin-polarised): 27 s on 8 vCPUs (Intel Xeon).", "NumPy and SciPy, dipolar sum over the spin density: 4 s on 8 vCPUs (Intel Xeon).", "r²SCAN single point with force-theorem magnetic anisotropy, continued from the converged state (11 atoms, 8×8×8 k-mesh, 16×16×16 k-mesh for the non-self-consistent bands, spin-polarised): 4.2 min on 8 vCPUs (Intel Xeon).", "Together these used 37 vCPU-minutes."]}}